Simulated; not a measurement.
{"formula": "TiPd2Pt", "space_group": "P4/mmm", "property": "relaxed structure and formation energy", "method": {"name": "r²SCAN", "program": "dft", "known_error": "On alloys and other crystals with few anions or none in our tests, it missed measured formation enthalpies by 0.05 eV per atom and volumes by 1.5% on average. Its competing phases and elements may have used any of our builds. Put on one zero, their energies agreed within 0.13 meV per atom in nine of ten, but about one magnetic run in fifty ended in another state."}, "notes": ["A learned potential took the relaxation's first steps, and DFT finished it. No distortion of lower symmetry was looked for, except any that an order of spins or orbitals brings, so the crystal may be unstable against one.", "The values with spin–orbit coupling rest on a further run, with no atom moved. All the others leave it out.", "The hull is built from a list of measured and predicted phases of these elements, in the same method. Most of those were relaxed by a learned potential and then loosely by DFT, which in a few left the potential's cell as it was.", "In our tests the cohesive energies of 22 transition metals missed by 0.4 eV per atom on average, and a compound carries its elements' errors in proportion.", "The states at the Fermi level are averaged over about 0.1 eV.", "The formation energy is relative to ω-Ti (lower in r²SCAN than its usual form), fcc Pd (ferromagnetic in r²SCAN, unlike the real metal; the moments lower that metal by about 10 meV per Pd atom) and fcc Pt."], "values": {"formation_energy_eV_per_atom": -0.762, "energy_above_hull_meV_per_atom": 12, "cohesive_energy_eV_per_atom": 5.4, "band_gap_eV": 0.0, "states_at_fermi_level_per_eV_per_atom": 0.22, "unenhanced_sommerfeld_coefficient_mJ_per_K2_per_mol_of_atoms": 0.52, "density_g_per_cm3": 12.75, "volume_Å3_per_atom": 14.84, "magnetic_order": "none", "formation_energy_with_spin_orbit_eV_per_atom": -0.754, "band_gap_with_spin_orbit_eV": 0.0, "states_at_fermi_level_with_spin_orbit_per_eV_per_atom": 0.22, "dimensions_of_bonding": 3, "is_polar": false, "nearest_neighbours_Å": {"Pd–Pd": 2.74, "Ti–Pt": 2.74}, "neighbours": {"Ti": "4 Pt at 2.74 Å and 8 Pd at 2.77 Å [cuboctahedron]", "Pd": "4 Pd at 2.74 Å, 4 Ti at 2.77 Å and 4 Pt at 2.77 Å [cuboctahedron]", "Pt": "4 Ti at 2.74 Å and 8 Pd at 2.77 Å [cuboctahedron]"}, "shortest_distances_of_other_pairs_Å": {"Ti–Ti": 3.87, "Pt–Pt": 3.87}, "lowest_mixture_of_other_formulas": [{"formula": "Ti4Pd9Pt3", "space_group": "Pm", "share_of_atoms": 0.667, "formation_energy_eV_per_atom": -0.748, "structure_is_from": "our own calculations"}, {"formula": "Ti2Pd3Pt3", "space_group": "P6_3/mmc", "share_of_atoms": 0.333, "formation_energy_eV_per_atom": -0.826, "structure_is_from": "our own calculations"}], "energy_above_that_mixture_meV_per_atom": 12}, "structure": {"cell": {"a": 3.874, "c": 3.956}, "sites": [["Ti", "1a", 0, 0, 0], ["Pd", "2e", 0, 0.5, 0.5], ["Pt", "1c", 0.5, 0.5, 0]], "relaxed_in": "r²SCAN", "before_relaxation": {"source": "a calculated one from the Alexandria database", "space_group": "P4/mmm", "cell": {"a": 3.906, "c": 3.983}, "sites": [["Ti", "1a", 0, 0, 0], ["Pd", "2e", 0, 0.5, 0.5], ["Pt", "1c", 0.5, 0.5, 0]]}}, "notes_on_the_results": {"notes": ["Another structure of this formula, one from Alexandria in space group Cmcm, lies 4 meV per atom above the crystal, which counts as a tie, and has nearly the same volume.", "The relaxed crystal is itself among the listed phases, one from Alexandria.", "No lower state came from starting with parallel spins.", "Its electrons could fill whole bands, but these overlap the next by at least 1.51 eV."]}, "run_times": {"relaxation_and_ground_state": ["The learned potential PET-MAD, first guess at the structure, which DFT may not use (4 atoms): 11 s on 4 vCPUs (AMD EPYC).", "r²SCAN single point, 4 runs (4 atoms): from 6 s (588 k-points, light settings) to 11 s (588 k-points, spin-polarised, light settings) on 4 vCPUs (AMD EPYC), summing to 33 s.", "r²SCAN relaxation (4 atoms, 588 k-points, 5 steps): 10 s on 4 vCPUs (AMD EPYC).", "r²SCAN relaxation (4 atoms, 3,528 k-points, 4 steps): 9 s on 16 vCPUs (AMD EPYC).", "r²SCAN single point with band energies (4 atoms, 686 k-points, bands at 326 k-points): 8 s on 4 vCPUs (AMD EPYC).", "r²SCAN single point with density of states (4 atoms, 2,662 k-points): 20 s on 4 vCPUs (AMD EPYC).", "r²SCAN+SOC single point with density of states (4 atoms, 2,662 k-points): 20 s on 16 vCPUs (AMD EPYC).", "Together these used 13 vCPU-minutes."]}}